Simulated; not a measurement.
{"formula": "Na2Cu2ZrS4", "space_group": "C2/m", "property": "lattice thermal conductivity", "of": {"temperature_K": 600}, "method": {"name": "the phonons' Boltzmann equation with three-phonon, four-phonon and isotope scattering, and wave-like tunnelling between branches, on forces from r²SCAN", "program": "The DFT code, phono3py 4.13 and FourPhonon 1.3, with our own scripts for the force constants", "known_error": "In our tests near 300 K, some in PBEsol, crystals that were too anharmonic for this method or had imaginary modes came out at 0.3 to 4 times the measured value."}, "notes": ["The crystal is taken as perfectly ordered, and any mixing of its elements on one kind of site, as in a solid solution, would usually lower the conductivity, and greatly if their masses differ widely.", "An element's sites are numbered in the order in which the structure lists them.", "Wavevectors q are in the reciprocal axes of the conventional cell.", "The remaining notes are on the crystal's structure and ground state.", "r²SCAN puts Cu's and Ag's filled d levels too high, so such a compound's gap is typically 0.6 to 1.1 eV too narrow, and can close."], "caution": "Some of these results are doubtful; see the notes after them.", "values": {"conductivity_W_per_m_K": null}, "structure": {"cell": {"a": 13.676, "b": 3.728, "c": 7.068, "beta": 112.45}, "sites": [["Na", "4i", 0.138, 0, 0.5591], ["Cu", "4i", 0.32, 0, 0.0116], ["Zr", "2a", 0, 0, 0], ["S", "4i", 0.2045, 0, 0.2008], ["S", "4i", 0.4891, 0, 0.2469]], "relaxed_in": "r²SCAN", "starting_structure": "a calculated one from the Materials Project"}, "ground_state": {"method": "r²SCAN", "program": "dft", "energy_above_hull_meV_per_atom": 1, "magnetic_order": "none"}, "notes_on_the_results": {"notes": ["The conductivity isn't settled, since in displacements as large as thermal motion's at 600 K the cubic forces are 33.0% of the harmonic ones, and we trust force constants of the lattice at rest only up to 30%. The fitted force constants give no imaginary phonon.", "Its phonons' widths are on average 13.2% of their frequencies, where we trust this perturbation theory only up to 8%. Without four-phonon scattering, whose calculated rates are unsure once they are so high, the mean width would be 7.2%. The solution itself came to 0.96 W/(m K), as a mean over directions. That and the figures below may be far off, and count as no values. In our tests, crystals that were too anharmonic mostly came out at 0.4 to 0.9 times their measured conductivities, but CuI at 4 times. The force constants were fitted to the forces in 158 randomly displaced supercells, without the long-range forces of Born charges, for which the crystal's gap in r²SCAN is too narrow.", "By direction, the solution came to 0.94 W/(m K) along a, 1.35 along b and 0.60 along c, and its principal values are 0.58, 0.94 and 1.35. The lowest lies 9° from the normal to a and b.", "The heat capacity is 2.20 MJ/(m³ K). In displacements as large as classical thermal motion's, the cubic forces are 33% of the harmonic ones. The strongest bonds set that figure, which says little of a loosely held atom. Over all the modes, most of which carry little heat, the phonons' widths are on average 13.2% of their frequencies, and would be 7.2% without four-phonon scattering. Four-phonon collisions make 27% of the scattering of those that carry the heat.", "Half of the heat is carried by phonons below 48 cm⁻¹, and nine tenths below 169, in a spectrum that reaches 341. Half is carried by free paths of over 5.4 nm, in modes that hold 0.93% of the heat capacity. Half is carried by phonons that are faster than 2.8 km/s, and half by those that live longer than 1.9 ps. These medians follow whichever modes still carry the heat, so more scattering can raise them. Those figures are of the mean over directions. In the worst one, half of the heat is carried by modes that hold 0.22% of the heat capacity, and the carriers' velocities have a median component that way of 2.0 km/s, and their lifetimes a median of 2.8 ps. In the best, those are 1.1%, 2.3 km/s and 1.3 ps.", "By frequency, in steps of 25 cm⁻¹ from zero, the shares of the heat are 7, 45, 24, 7, 2, 3, 2, 2, 2 and 2%, with 5% above 250. By branch, counted from the lowest at each wavevector, the first 6 carry 19, 31, 27, 4, 1 and 1%, and the other 21 together 17%.", "These are the 8 modes with the largest shares of the heat on this mesh of 1,050 wavevectors, each with its number of equivalent wavevectors, its frequency, speed and lifetime, and their joint share: branch 3 at q = (1/5, 0, 0), ×2, 29 cm⁻¹, 5.4 km/s, 13 ps, 4.2%; branch 3 at q = (0, 1/15, 0), ×2, 33 cm⁻¹, 5.2 km/s, 8.3 ps, 3.0%; branch 2 at q = (1/5, 1/15, 0), ×4, 28 cm⁻¹, 3.4 km/s, 9.1 ps, 2.3%; branch 3 at q = (0, 0, 1/7), ×2, 33 cm⁻¹, 4.2 km/s, 8.5 ps, 2.2%; branch 3 at q = (1/5, 1/15, 0), ×4, 39 cm⁻¹, 4.7 km/s, 4.4 ps, 2.1%; branch 2 at q = (1/5, 0, −1/7), ×2, 23 cm⁻¹, 3.0 km/s, 13 ps, 1.7%; branch 3 at q = (1/5, 1/15, −1/7), ×4, 38 cm⁻¹, 4.5 km/s, 3.3 ps, 1.6%; branch 2 at q = (0, 1/15, 1/7), ×4, 29 cm⁻¹, 2.9 km/s, 8.2 ps, 1.6%. The modes nearest Γ also stand for the longer waves that the mesh misses, so their shares, and those of the lowest frequencies, depend on the mesh. The four-phonon rates are sampled at random, so the lifetime and share of a mode that is scattered mostly that way can be far off.", "It would be 34% higher without four-phonon scattering, the same with one isotope of each element, and 1% lower by relaxation times, which treat every collision as resisting the flow. Tunnelling between modes gives 31% of it, or 0.29 W/(m K), which is left out of the shares of the heat above. Our own correction for the longest sound waves, which phono3py's mesh samples poorly, gives 8% of the conductivity. In grains of 100 nm, whose walls scatter every phonon, it is 0.88 W/(m K), or 92% as much. That includes 0.29 W/(m K) of tunnelling, which was calculated again with the walls' scattering added to the modes' widths. Of the heat in those grains, tunnelling aside, half is carried below 51 cm⁻¹ and nine tenths below 179, and the lowest three branches carry 75%. With tunnelling, the conductivity within such a grain is 0.84 W/(m K) along a, 1.27 along b and 0.55 along c. Tunnelling isn't calculated again for the mean values without four-phonon scattering and with one isotope of each element, but is held at 0.29 W/(m K).", "By the fitted force constants, the lowest optical mode at Γ is 68 cm⁻¹, moving the atoms mostly along b, with 46% of its kinetic energy on Zr, 41% on Cu and 13% on S (10% on S2); and the lowest mode of the waves that double the cell, at q = (0, 0, 1/2), is 29 cm⁻¹, moving the atoms mostly along b, with 34% of its kinetic energy on Cu, 33% on S (18% on S2 and 15% on S1) and 31% on Zr. Under 40 cm⁻¹ the fit can be off by tens of cm⁻¹, and can hide a weak instability. A mode can be low because its atoms are heavy, so these shares needn't show which atom is held most loosely.", "At 600 K its phonons are strongly damped. Heat then also shifts their frequencies, which is left out, and can change the value by a third or more.", "A separate calculation of its harmonic spectrum, by frozen waves, found no imaginary mode at its own wavevectors."]}, "run_times": {"this_property": ["Drawing of randomly displaced supercells: 2 s on 4 vCPUs (AMD EPYC).", "r²SCAN single point, 162 runs: from 9 s (27 atoms, 3×3×3 k-mesh) to 30 s (45 atoms, 50 k-points) on 16 vCPUs (AMD EPYC), summing to 47 min.", "phono3py and FourPhonon, phonon Boltzmann transport with three-phonon scattering and randomly sampled four-phonon processes, after a fit of force constants to given forces (9 atoms, 1,050 three-phonon q-points): 6.6 min on 16 vCPUs (AMD EPYC).", "Together these used 14 vCPU-hours."]}}